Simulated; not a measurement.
{"formula": "KLiTcCl6", "space_group": "P-31c", "property": "band gap", "method": {"name": "HSE06, without phonons or spin–orbit coupling", "program": "dft", "known_error": "In our one test on a magnet of a 4d or 5d metal HSE06's gap was about 2 eV wider than the measured one, and in 44 magnetic insulators of 3d metals it missed by 0.7 eV on average."}, "notes": ["Whether the gap is direct is judged in the zone of the magnetic cell, which is twice as large as the crystal's primitive cell and folds its bands.", "Excitations within a partly filled d shell can absorb light far below this gap.", "The remaining notes are on the crystal's structure and ground state.", "r²SCAN+rVV10 can choose the wrong magnetic order, or give one to a crystal that really has none."], "structure": {"cell": {"a": 6.355, "c": 13.505}, "sites": [["K", "2b", 0, 0, 0], ["Li", "2c", "1/3", "2/3", 0.25], ["Tc", "2d", "2/3", "1/3", 0.25], ["Cl", "12i", 0.0196, 0.375, 0.6488]], "relaxed_in": "r²SCAN+rVV10", "starting_structure": "a calculated one from the Alexandria database"}, "values": {"band_gap_eV": 3.32, "gap_type": "indirect, but nearly direct", "least_direct_gap_eV": 3.33}, "ground_state": {"method": "r²SCAN+rVV10", "program": "dft", "energy_above_hull_meV_per_atom": 40, "band_gap_eV": 2.13, "magnetic_order": "antiferromagnetic"}, "run_times": {"this_property": ["HSE06 single point with band energies (36 atoms, 6 k-points, bands at 8 k-points, spin-polarised): 3.1 min on 32 vCPUs (Intel Xeon)."]}}